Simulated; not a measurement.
{"formula": "ZnSb2O4", "space_group": "P4_2/mbc", "property": "point defect", "of": {"defect": "interstitial H"}, "method": {"name": "r²SCAN supercell at one k-point, searched from several starting structures in PBEsol, corrected for its size, and set against HSE06's band edges", "program": "VASP 6.6.1, with our DFT code for the band edges and the permittivity, and pydefect 0.10.1 for the correction", "known_error": "Hydrogen's levels were 0.07 eV from measured ones on average in eight semiconductors, though in wide gaps it came out deep where a shallow state is also seen; formation energies were 0.5 eV off for Schottky and Frenkel pairs, nearly all in halides, and a like calculation of neutral oxygen vacancies was 0.8 eV off."}, "notes": ["Charges from +1 to −1 were calculated, in a supercell of 56 atoms whose images lie 10.4 Å apart. There, at one mean-value k-point, away from Γ, VASP relaxed 13 defect structures with PBEsol, and then, with r²SCAN, the best at each charge that the defect held. A relaxation stops, often at its first step in the second functional, once it is predicted to gain under 4 meV more in the first or 8 meV in the second, and that gain is counted. One that runs out of steps may have up to 50 meV left. The size correction (after Kumagai and Oba) uses a static permittivity of 10.3 to 11.8 by axis.", "Only its likeliest places were calculated, so a lower one may have been missed. Only the nearest neighbours are listed, so longer bonds may be left out. HSE06 often makes so wide a gap too narrow, by a few tenths of an eV or, in the widest, by over 2 eV, so levels may lie further from one edge or both than is given, and one just inside the true gap may be missed. The edges' error also passes into the formation energies of charged states, and of those with a shallow or localised carrier.", "The remaining notes are on the crystal's structure and ground state.", "The gap in r²SCAN is typically 20 to 30% too narrow, by our tests."], "caution": "Some of these results are doubtful; see the notes after them.", "structure": {"cell": {"a": 8.559, "c": 5.949}, "sites": [["Zn", "4d", 0, 0.5, 0.25], ["Sb", "8h", 0.1633, 0.1782, 0], ["O", "8g", 0.1806, 0.6806, 0.25], ["O", "8h", 0.138, 0.4043, 0]], "relaxed_in": "r²SCAN", "starting_structure": "a measured one from the Crystallography Open Database"}, "values": {"host_band_gap_eV": 3.63, "stable_charges": [1, -1], "transition_levels": [{"charges": "+1/-1", "above_valence_band_eV": 2.74, "below_conduction_band_eV": 0.89}], "formation_energy_with_fermi_level_at_valence_band_top_eV": {"+1": -1.06, "-1": 4.42}, "formation_energy_with_fermi_level_in_mid_gap_eV": 0.75, "growth_for_these_energies": {"favours_the_defect": "most", "chemical_potentials_from_elements_at_0_K_eV": {"H": -0.71}, "in_equilibrium_with": ["H₂ gas at 1000 K and 1 bar"]}}, "ground_state": {"method": "r²SCAN", "program": "our DFT code", "energy_above_hull_meV_per_atom": 0, "magnetic_order": "none"}, "notes_on_the_results": {"notes": ["Aligned by the mean electrostatic potential, HSE06's valence-band top lies 0.43 eV below r²SCAN's, and its conduction-band bottom 0.18 eV above r²SCAN's, whose gap is 3.02 eV with the supercell's settings. These values leave out spin–orbit coupling, which hardly changes the ground state's gap. Unless it is said below, a deep level stays put while those edges move, so its depth changes by that edge's shift.", "The level (+1/−1) takes more than one electron at once (negative U), and there the charge 0 lies 0.12 eV higher with its electron self-trapped (and its self-interaction taken out).", "At a charge of +1, it has 1 O at 0.99 Å. At a charge of −1, it has 2 Sb at 2.01 to 2.33 Å.", "The following capture's numbers are only for information, and aren't settled, since one of its two states is never stable. At a charge of 0 the defect can capture a hole from the valence-band top, which frees 2.86 eV. The atoms then move, by 3.0 amu^½ Å in mass-weighted distance, and give 0.64 eV to phonons, so the emission peaks at 2.22 eV. Of that relaxation, 0.25 eV is the correction for the cell's size, mostly for the ions' polarisation beyond it. The motion and its forces are only those within the cell. By the forces that set off that motion, the phonons' mean energy is 52 meV, and so the Huang–Rhys factor is 12. That makes the band 0.43 eV wide at half its height in the cold, and 0.49 eV at 300 K. The two states' parabolas cross 1.9 eV up, which is the classical barrier to capture without light. Any error in HSE06's gap passes into these energies. This capture is at the level (+1/0), 2.86 eV above the valence-band top and 0.77 eV below the conduction-band bottom. That isn't among the levels above, since the state at a charge of 0 misses being stable by 0.12 eV where it comes nearest. In that state the electron traps itself. It is shared by two Sb, which close from 3.69 to 3.52 Å and hold 23% and 18% of its orbital.", "With the Fermi level at the valence-band top, the formation energy is 1.80 eV at a charge of 0. By these runs that charge is never stable.", "H₂ is taken as no richer than at 1000 K and 1 bar, and all else is at 0 K. Steam and hydrogen's other gaseous compounds are counted only as solids at 0 K, so in a crystal that hydrogen reduces easily the true formation energy is higher. With the Fermi level less than 1.06 eV above the valence-band top its energy is below zero, so it would form until it had pushed the Fermi level back.", "The remaining notes are on the crystal's structure and ground state.", "Learned potentials relaxed some other structures of this formula and put them higher, and DFT didn't calculate them, so one may still be lower."]}, "run_times": {"this_property": ["Our DFT code, r²SCAN single point (28 atoms, 24 k-points): 15 s on 4 vCPUs (AMD EPYC).", "Our DFT code, HSE06 single point with band energies (28 atoms, 16 k-points, bands at 2 k-points): 1.8 min on 16 vCPUs (AMD EPYC).", "Our DFT code, r²SCAN single point with band energies (28 atoms, 54 k-points, bands at 4 k-points): 21 s on 4 vCPUs (AMD EPYC).", "Our DFT code, r²SCAN DFPT Γ-point phonons, permittivity and Born charges with their ground state (28 atoms, 24 k-points, further k-points of its own for the field's response): 74 s on 16 vCPUs (AMD EPYC).", "pydefect, finite-size charge corrections, 16 runs: 2 to 3 s each on 4 vCPUs (AMD EPYC), summing to 35 s.", "Its runs, timed or not, include those on the perfect crystal, and any on an element, but not those behind its hull of competing phases."]}}